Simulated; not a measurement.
{"material": "amorphous C₅₄H₄₆ at 1.783 g/cm³", "nominal_atomic_percent": {"C": 54.0, "H": 46.0}, "how_its_cells_were_made": "Learned potentials (NEPs) cooled 6 melts of about 148 atoms (starting temperature 4000 K) at 8.8 to 35 K/ps, at the stated density. Of several coolings of each, the amorphous one of lowest energy was annealed by the learned potential PET-MAD. The amorphous ones were 6 from NEP89. VASP, in r²SCAN+rVV10 without spin, then relaxed each glass's atoms at 0 K. Springs hindered gas molecules from forming while it was hot. The density is an input. So fast a quench leaves far more dangling bonds than a real film has, and the composition may really crystallise or unmix.", "remarks": ["Some of these results are doubtful; see the notes after them."], "cell": "Number 4 of 6. One cell's values scatter about the glass's.", "atoms_in_the_cell": {"C": 79, "H": 68}, "structure": {"method": "A learned potential's quench, last relaxed in r²SCAN+rVV10 by our DFT code.", "cubic_cell_side_angstrom": 9.822, "positions_angstrom": {"C": [[0.07, 3.27, 1.6], [1.69, 8.29, 4.39], [9.63, 4.19, 3.92], [5.71, 7.4, 4.56], [7.95, 8.53, 2.74], [5.41, 4.42, 0.76], [3.4, 0.26, 1.65], [6.76, 5.16, 3.02], [3.2, 2.57, 7.3], [8.33, 8.86, 8.52], [9.22, 9.14, 6.27], [2.14, 3.44, 0.34], [6.07, 3.46, 1.52], [8.95, 5.89, 8.35], [7.16, 9.51, 9.21], [4.71, 2.35, 7.49], [2.35, 1.93, 0.17], [9.31, 3.11, 2.96], [7.13, 7.97, 6.42], [5.76, 6.02, 2.52], [7.85, 2.79, 2.99], [3.52, 5.74, 6.38], [2.99, 5.15, 5.21], [2.38, 2.47, 2.47], [1.56, 3.56, 1.73], [8.16, 8.64, 7.03], [0.49, 9.63, 7.21], [4.11, 6.3, 9.07], [5.87, 2.04, 1.16], [3.5, 9.1, 0.53], [0.43, 6.41, 8.33], [5.36, 7.22, 3.14], [0.49, 2.24, 6.3], [4.49, 0.07, 5.88], [1.06, 6.14, 1.76], [4.66, 5.22, 7.0], [1.58, 5.31, 4.99], [4.21, 8.27, 7.65], [9.19, 9.03, 4.87], [2.65, 6.49, 7.2], [8.44, 5.34, 7.21], [6.8, 0.94, 8.9], [8.84, 4.36, 5.02], [4.14, 7.87, 1.13], [4.68, 5.21, 8.41], [3.74, 8.95, 6.6], [9.66, 9.62, 8.62], [1.27, 6.23, 7.22], [8.04, 8.51, 4.25], [6.38, 1.5, 4.62], [7.59, 1.72, 7.91], [7.57, 2.34, 4.39], [4.18, 9.52, 2.79], [1.05, 4.8, 3.82], [8.03, 5.89, 9.53], [5.2, 5.69, 1.28], [4.72, 3.4, 4.51], [2.41, 1.31, 7.42], [5.0, 2.06, 4.64], [3.45, 3.96, 4.67], [0.61, 9.33, 4.05], [2.72, 1.41, 1.5], [1.19, 1.11, 6.94], [4.41, 6.62, 0.56], [4.06, 1.11, 5.13], [5.25, 2.82, 8.78], [7.69, 3.5, 5.33], [3.32, 7.24, 8.26], [5.08, 4.13, 9.24], [9.28, 8.21, 2.09], [4.57, 8.13, 2.42], [7.02, 7.97, 5.03], [1.71, 4.9, 2.47], [0.74, 5.61, 6.07], [9.22, 5.21, 6.06], [5.87, 1.85, 9.54], [6.92, 3.87, 2.52], [0.4, 9.31, 2.53], [9.69, 6.78, 2.48]], "H": [[7.19, 7.85, 2.39], [0.51, 9.14, 9.35], [7.84, 4.87, 0.04], [2.56, 7.69, 8.89], [2.78, 5.11, 2.58], [1.47, 1.45, 9.58], [6.42, 0.62, 3.98], [6.91, 2.34, 7.36], [5.55, 9.77, 6.05], [4.1, 9.49, 9.51], [9.72, 2.35, 1.02], [7.87, 3.14, 6.32], [5.6, 6.43, 5.06], [3.32, 2.94, 2.76], [0.01, 6.77, 3.55], [5.23, 2.75, 6.64], [0.75, 5.81, 0.77], [7.06, 6.31, 9.25], [2.5, 8.95, 0.12], [9.51, 0.81, 8.98], [1.26, 8.85, 7.23], [5.52, 4.07, 4.32], [8.4, 6.45, 0.56], [7.37, 5.53, 3.84], [2.64, 3.32, 4.41], [4.92, 8.01, 5.01], [2.72, 8.75, 6.32], [5.19, 8.46, 8.07], [1.15, 2.8, 5.63], [8.46, 7.89, 8.98], [3.65, 9.56, 3.72], [3.09, 3.97, 0.28], [8.27, 2.41, 8.42], [9.43, 4.08, 1.05], [1.91, 2.07, 3.38], [3.04, 2.99, 6.31], [1.42, 7.72, 5.26], [0.15, 2.97, 7.04], [9.78, 2.21, 3.37], [2.88, 0.5, 7.94], [5.08, 0.29, 2.95], [5.27, 4.52, 6.46], [7.64, 9.53, 2.4], [2.84, 3.35, 7.96], [9.81, 0.44, 2.17], [4.84, 1.81, 1.5], [7.41, 5.0, 7.22], [6.56, 1.08, 5.61], [7.76, 1.94, 2.34], [6.78, 4.09, 5.4], [1.38, 9.22, 2.06], [9.47, 1.9, 5.73], [1.85, 6.88, 1.6], [2.99, 1.28, 5.04], [4.9, 1.28, 7.5], [1.86, 7.6, 3.57], [6.37, 7.46, 7.0], [0.98, 0.49, 4.35], [0.81, 6.92, 9.2], [8.16, 1.12, 7.2], [9.16, 8.28, 1.01], [6.5, 1.32, 1.65], [8.38, 1.64, 4.6], [2.63, 8.77, 4.58], [1.48, 3.87, 9.4], [8.82, 6.14, 2.33], [3.17, 1.72, 9.33], [6.61, 8.93, 0.13]]}}, "density": {"method": "It's an input.", "g_per_cm3": 1.78}, "pressure": {"method": "The static pressure at that density, in r²SCAN+rVV10 by our DFT code.", "known_error": "It was within 1.5 GPa of VASP's in 19 films. It depends on the quench, and isn't a prediction of a deposited film's stress.", "caution": "Some of these results are doubtful; see the notes after them.", "gpa": 10.6, "notes_on_the_results": {"caution": ["At this density the quenched network is strongly compressed, so the values below aren't those of a film that is free of stress."]}}, "thermal_conductivity": {"method": "Calculated by the harmonic theory of Allen and Feldman, in r²SCAN+rVV10 without spin, by our plane-wave PAW DFT code. That relaxed the cell's atoms again at its volume, to 0.003 eV/Å, and found its force constants by perturbation theory, at 500 eV and the k-point (¼, ¼, ¼). They were interpolated to 4×4×4 wavevectors. The long-ranged forces of the Born charges are left out in this cell, where the filled and empty levels at that k-point, which may be a defect's, lie within 0.5 eV, and the levels there are smeared by 0.05 eV. A mode's diffusivity sums its couplings to the others by the heat flux, and we gave that sum's delta function a Gaussian's standard deviation of 2.6 meV, which is four spacings of the lower half of the modes. The modes have Bose–Einstein statistics, and the structure is frozen at every temperature. Anharmonicity, the long free paths of sound waves, any electrons' heat and a film's interfaces are left out.", "known_error": "It failed its check, and can read far too low. For 17 films of silicon nitride, silicon and carbon at room temperature, it gave a median 0.7 of the measured value, and 0.4 to 1.0 for eight in ten. It told them apart no better than one constant does. Hydrogenated silicon came out at a third of the measured value, and a bulk diamond-like carbon at under a tenth. Three carbon films read 0.8 to 1.5 at room temperature, and 0.4 to 0.9 at 100 K.", "at_300_k_w_per_m_k": 0.924, "along_x_y_and_z_at_300_k_w_per_m_k": [0.893, 0.981, 0.899], "by_temperature_w_per_m_k": {"100 K": 0.376, "150 K": 0.56, "200 K": 0.707, "250 K": 0.826, "300 K": 0.924, "400 K": 1.07, "500 K": 1.18, "600 K": 1.26}}, "notes_on_the_results": {"remarks": ["The cells together hold free molecules, which a real film might lose: 1 C2H6."]}, "run_times": ["r²SCAN+rVV10 relaxation, perturbation theory and Allen–Feldman sums in our DFT code (147 atoms): 636 s on 16 vCPUs (AMD EPYC)."]}